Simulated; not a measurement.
{"formula": "WMoO4", "space_group": "Cmmm", "property": "electronic permittivity and Born charges", "method": {"name": "HSE06 perturbation theory, with the ions held, on the structure from r²SCAN+U (U = 3 eV on W and 2.7 eV on Mo), in its magnetic order", "program": "dft", "known_error": "In our tests of HSE06 on 15 magnetic insulators, beside four in which it gave no value or didn't finish, the electronic permittivity was typically 6% from the measured one, and no crystal's mean error was much over 10%, except in two compounds of Eu, whose values were 20 and 51% too high, but no tested crystal had a moment on a 4d or 5d metal."}, "notes": ["The structure's stability wasn't tested in HSE06.", "The values leave out spin–orbit coupling.", "The remaining notes are on the crystal's structure and ground state.", "The gap in r²SCAN+U may be too narrow, but a U on Mo or W can also open a gap in a crystal that is really a metal.", "The magnetic orders were compared without spin–orbit coupling, which is strong on W, and can change which is lowest.", "r²SCAN+U can choose the wrong magnetic order, or give one to a crystal that really has none."], "caution": "Some of these results are doubtful; see the notes after them.", "structure": {"cell": {"a": 6.56, "b": 6.687, "c": 3.222}, "sites": [["W", "2a", 0, 0, 0], ["Mo", "2c", 0.5, 0, 0.5], ["O", "4g", 0.2915, 0, 0], ["O", "4j", 0, 0.1844, 0.5]], "relaxed_in": "r²SCAN+U (U = 3 eV on W and 2.7 eV on Mo)", "starting_structure": "a calculated one from the Alexandria database"}, "values": {"electronic_permittivity": null, "refractive_index": null, "principal_refractive_indices": null, "birefringence": null, "reflectance_below_the_gap": null, "electronic_polarisability_Å3_per_formula_unit": null, "electronic_permittivity_tensor": null, "born_charges_e": null}, "ground_state": {"method": "r²SCAN+U", "program": "dft", "energy_above_hull_meV_per_atom": 0, "magnetic_order": "ferromagnetic"}, "notes_on_the_results": {"notes": ["The numbers that follow are only as calculated, and are too unsure to count as results. The response to a field didn't converge with the k-points of our usual mesh, nor with those of a finer one.", "Electronic permittivity ε∞, with the ions held: 9.23 along a, 6.22 along b and 7.24 along c, with a mean of 7.57. Well below the gap and above the vibrations, the mean gives a refractive index of 2.751, and the birefringence is 0.545.", "Born charges in e, as means over directions: W +7.32 (principal values +3.92, +8.46 and +9.58), Mo +3.59, O1 −2.84 (principal values −5.33, −2.38 and −0.80), O2 −2.62 (principal values −3.58, −3.10 and −1.18).", "Where the gap without exact exchange is narrow or closed, as it is here, HSE06's electronic permittivity can be far off.", "The remaining notes are on the crystal's structure and ground state.", "A U works against bonds between atoms of Mo or W, and favours moments in their place: in our tests with r²SCAN, it removed the pairs of MoO₂'s measured structure, and took the real La₂Mo₂O₇ from 9 to 67 meV per atom above the hull. Here such atoms have moments and lie near enough to bond, so those moments, the structure and any gap may be false, and the crystal may seem more stable than it is."]}, "run_times": {"this_property": ["HSE06 single point (6 atoms, 128 k-points, spin-polarised): 31 s on 16 vCPUs (AMD EPYC).", "HSE06 DFPT permittivity and Born charges with their ground state, 2 runs (6 atoms, spin-polarised): 11 min (128 k-points) and 64 min (432 k-points) on 16 vCPUs (AMD EPYC).", "Together these used 20 vCPU-hours."]}}